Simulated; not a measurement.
{"formula": "YSc2HfAs4", "space_group": "P2/m", "property": "orbital make-up of the electronic states", "method": {"name": "r²SCAN, with Löwdin's projections of the states", "program": "our DFT code", "known_error": "In our tests on 61 crystals, our DFT code and VASP agreed within 0.05 eV on a centre and 1 point on a share nine times in ten, but another choice of orbitals often changes a share by 10 to 60% of itself, and typically moves a centre by 0.1 eV, or by 0.3 for an early metal's d and 0.7 for a metal's p."}, "notes": ["Our DFT code projects the states on free atoms' orbitals, made orthogonal by Löwdin's method, and our own script averages over energy, so counts and shares are approximate.", "A shell's centre is the mean energy of the middle 80% of its filled states, over all its element's atoms, and its marks are the means around their 10% and 90% points. Its count includes its share of the bonds, so a formally empty shell has one too.", "Energies are from the Fermi level, and states are counted down to −17 eV. A shell may have gaps between its marks, so its centre is a mean and needn't be a level. Weight in a distant band can pull a mark far out, and the centre too.", "Densities of states are of both spins, and are converged to about 5%, except beside narrow peaks and in dips. Those at the Fermi level are averaged over about 0.1 eV, so beside a steep edge they take in its tail.", "The rest of the states lies in shells that aren't named, such as most elements' outer s, or in no orbital, as between the atoms. Most metals' empty p shells aren't projected on, so their neighbours' counts and shares take in part of that weight.", "The d shells of Y and Sc are wide enough to take in part of the neighbours' states, so their weight in the filled states and at the Fermi level can be too high.", "These states are calculated without spin–orbit coupling, which would split Hf 5d."], "structure": {"cell": {"a": 6.763, "b": 3.914, "c": 6.787, "beta": 109.34}, "sites": [["Y", "1a", 0, 0, 0], ["Sc", "1e", 0.5, 0.5, 0], ["Sc", "1g", 0.5, 0, 0.5], ["Hf", "1f", 0, 0.5, 0.5], ["As", "2m", 0.2523, 0, 0.7419], ["As", "2n", 0.2587, 0.5, 0.2622]], "relaxed_in": "r²SCAN", "starting_structure": "a calculated one from the Alexandria database"}, "values": {"filled_shells": {"Y 4d": {"electrons_per_atom": 2.1, "centre_eV": null, "lower_mark_eV": null, "upper_mark_eV": -1.4}, "Sc 3d": {"electrons_per_atom": 1.8, "centre_eV": -2.98, "lower_mark_eV": null, "upper_mark_eV": -1.0}, "Hf 5d": {"electrons_per_atom": 2.8, "centre_eV": null, "lower_mark_eV": null, "upper_mark_eV": -1.2}, "As 4s": {"electrons_per_atom": 1.5, "centre_eV": -11.38, "lower_mark_eV": -12.1, "upper_mark_eV": -10.2}, "As 4p": {"electrons_per_atom": 4.0, "centre_eV": -3.34, "lower_mark_eV": -5.0, "upper_mark_eV": -1.9}}, "states_at_the_fermi_level_per_eV_per_atom": 0.22, "mean_states_per_eV_per_atom_in_ranges_from_the_fermi_level": {"−1.5 to 0 eV": 0.14, "−0.3 to 0 eV": 0.19, "0 to 0.3 eV": 0.3, "0 to 1.5 eV": 0.54}, "shares_at_the_fermi_level_percent": {"Sc 3d": 37, "Hf 5d": 27, "As 4p": 17, "Y 4d": 14, "As 4s": 1, "the rest": 5}, "states_at_the_fermi_level_per_eV_per_atom_of_its_element": {"Y 4d": 0.24, "Sc 3d": 0.32, "Hf 5d": 0.48, "As 4s": 0.003, "As 4p": 0.073}}, "ground_state": {"method": "r²SCAN", "program": "our DFT code", "energy_above_hull_meV_per_atom": 21, "magnetic_order": "none"}, "notes_on_the_results": {"notes": ["Part of Y 4d lies far down, among the s bands, which pull its lower mark down to −10.3 eV, and can pull its centre too, which comes out at −3.76 eV, so neither is given as a value.", "Part of Hf 5d lies far down, among the s bands, which pull its lower mark down to −9.1 eV, and can pull its centre too, which comes out at −3.59 eV, so neither is given as a value.", "Part of Sc 3d lies far down, among the s bands, which pull its lower mark down to −7.8 eV, so that isn't given as a value.", "Within 1.5 eV of the Fermi level the density of states, per eV and atom and averaged over about 0.1 eV, is highest (1.00) at the upper end of that range. Within 1.5 eV of the Fermi level it is lowest (0.099) at −0.95 eV."]}, "run_times": {"this_property": ["Our DFT code, r²SCAN single point with density of states (8 atoms, 324 k-points, 1,870-point k-mesh for the density of states): 39 s on 16 vCPUs (AMD EPYC)."]}}